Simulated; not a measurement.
{"formula": "Ca2Au3Zn4In", "space_group": "P-4m2", "property": "Mössbauer parameters", "of": {"nucleus": "197Au"}, "method": {"name": "r²SCAN", "program": "dft", "known_error": "Those of linear gold(I) were 11 to 38% too small, and those of square-planar gold(III) up to 1.9 mm/s off, most of all where the measured one is near zero."}, "notes": ["Spin–orbit coupling is left out, which can move the gradients at and beside Au and In. In our tests it moved some heavy elements' by next to nothing, and Bi's in Bi₂Se₃ by over half.", "The line was fitted to shifts from −1.47 to +2.45 mm/s, so one outside that range may be further off."], "caution": "Some of these results are doubtful; see the notes after them.", "values": {"sites": {"Au1": {"isomer_shift_mm_per_s": null, "quadrupole_splitting_mm_per_s": -0.14}, "Au2": {"isomer_shift_mm_per_s": null, "quadrupole_splitting_mm_per_s": -1.31, "Vzz_1e21_V_per_m2": -12.3, "asymmetry": 0.09, "Vzz_axis": "along c (towards a neighbouring Zn)"}}}, "structure": {"cell": {"a": 4.225, "c": 11.408}, "sites": [["Ca", "2g", 0, 0.5, 0.2566], ["Au", "1a", 0, 0, 0], ["Au", "2g", 0, 0.5, 0.6345], ["Zn", "1c", 0.5, 0.5, 0.5], ["Zn", "1d", 0, 0, 0.5], ["Zn", "2g", 0, 0.5, 0.8545], ["In", "1b", 0.5, 0.5, 0]], "relaxed_in": "r²SCAN", "starting_structure": "a calculated one from the Alexandria database"}, "ground_state": {"method": "r²SCAN", "program": "dft", "energy_above_hull_meV_per_atom": 45, "magnetic_order": "none"}, "notes_on_the_results": {"notes": ["The parameters are for atoms at rest. Velocities are for the γ ray of 77.3 keV. The splitting has the sign of eQVzz, for the ground level's tabulated quadrupole moment Q of +547 mb (Stone, IAEA, INDC(NDS)-0833, 2021). A site's number counts its element's sites in the structure's order.", "At Au1 the isomer shift comes out as +3.48 mm/s.", "At Au1, a coarser mesh of k-points changes the quadrupole splitting by 0.04 mm/s.", "So its gradient, in 10²¹ V/m², isn't given as a value: Vzz = −1.33 along c and η = 0.", "At Au2 the isomer shift comes out as +5.40 mm/s.", "At Au2, a coarser mesh of k-points changes the quadrupole splitting by 0.09 mm/s.", "By Löwdin's projections in the DFT code, Au1's d orbitals hold 9.71 electrons, and dxy + dx²−y² − (dxz + dyz)/2 − dz² is −0.03, with z along the axis of Vzz; Au2's d orbitals hold 9.75 electrons, and dxy + dx²−y² − (dxz + dyz)/2 − dz² is +0.01, with z along the axis of Vzz. These counts move charge from anions to cations, so they compare only between sites with like neighbours, and to about 0.03 electron. A positive imbalance makes Vzz more positive, but uneven p orbitals, which aren't counted, often outweigh it.", "The isomer shift is against a source in Pt, from the density at the nucleus by a straight line that is fitted to the measured shifts of 12 sites. It misses those by nearly a fifth of their range, so the shift isn't given as a value."]}, "run_times": {"this_property": ["r²SCAN single point with electric field gradients (10 atoms, 1,960 k-points): 2.6 min on 4 vCPUs (Intel Xeon).", "r²SCAN single point with electric field gradients on a coarser k-mesh as a check (10 atoms, 968 k-points): 92 s on 4 vCPUs (Intel Xeon).", "r²SCAN single point (10 atoms, 432 k-points): 45 s on 4 vCPUs (AMD EPYC).", "Together these used 20 vCPU-minutes."]}}